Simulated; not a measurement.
{"formula": "Fr2YbAgF6", "space_group": "Fm-3m", "property": "orbital make-up of the electronic states", "method": {"name": "r²SCAN, with Löwdin's projections of the states", "program": "our DFT code", "known_error": "In our tests on 61 crystals, our DFT code and VASP agreed within 0.05 eV on a centre and 1 point on a share nine times in ten, but another choice of orbitals often changes a share by 10 to 60% of itself, and typically moves a centre by 0.1 eV, or by 0.3 for an early metal's d and 0.7 for a metal's p."}, "notes": ["Our DFT code projects the states on free atoms' orbitals, made orthogonal by Löwdin's method, and our own script averages over energy, so counts and shares are approximate.", "A shell's centre is the mean energy of the middle 80% of its filled states, over all its element's atoms, and its marks are the means around their 10% and 90% points. Its count includes its share of the bonds, so a formally empty shell has one too.", "What a shell has below the lowest energy that is counted, as in the 2s bands of N, O and F, is left out, so its count can be short.", "Energies are from the valence-band top, and states are counted down to −12 eV. A shell may have gaps between its marks, so its centre is a mean and needn't be a level. Weight in a distant band can pull a mark far out, and the centre too.", "The shares of the highest filled and the lowest empty state are means over any states that are degenerate with them. Those within 0.3 eV can differ, since a flatter band nearby can outweigh that state.", "The rest of the states lies in shells that aren't named, such as most elements' outer s, or in no orbital, as between the atoms. Most metals' empty p shells aren't projected on, so their neighbours' counts and shares take in part of that weight.", "The d shell of Yb is wide enough to take in part of the neighbours' states, so its weight in the filled states can be too high.", "These states are calculated without spin–orbit coupling, which would split Yb 4f.", "The remaining notes are on the crystal's structure and ground state.", "r²SCAN binds trivalent Yb too weakly, by about 0.6 eV for each Yb atom beyond its usual error, and divalent YbCl₂ by 0.4, in our tests against measurement. It also puts Yb's filled 4f levels too high, which narrows the gap of a compound of divalent Yb or closes it.", "Beside the open 4f shell of trivalent Ce, Eu or Yb, the gap in r²SCAN usually opens at the 4f levels, and was 4 to 8 times too narrow in our tests on five oxides.", "r²SCAN can choose the wrong magnetic order, or give one to a crystal that really has none."], "caution": "The crystal's structure or ground state is in some doubt; see the notes after the results.", "values": {"filled_shells": {"Ag 4d": {"electrons_per_atom": 9.9, "centre_eV": -0.8, "lower_mark_eV": -2.5, "upper_mark_eV": -0.2}, "Yb 5d": {"electrons_per_atom": 1.1, "centre_eV": -4.39, "lower_mark_eV": -6.1, "upper_mark_eV": -3.1}, "Yb 4f": {"electrons_per_atom": 13.0, "centre_eV": -1.46, "lower_mark_eV": -2.8, "upper_mark_eV": -0.5}, "F 2p": {"electrons_per_atom": 5.7, "centre_eV": -3.4, "lower_mark_eV": -4.6, "upper_mark_eV": -2.5}}, "shares_within_0.3_eV_of_the_valence_band_top_percent": {"Ag 4d": 70, "F 2p": 17, "Yb 4f": 11, "the rest": 1}, "shares_within_0.3_eV_of_the_conduction_band_bottom_percent": {"Yb 4f": 92, "F 2p": 5, "Ag 4d": 2, "the rest": 1}, "shares_of_the_highest_filled_state_percent": {"Ag 4d": 58, "F 2p": 22, "Yb 4f": 19, "the rest": 1}, "shares_of_the_lowest_empty_state_percent": {"Yb 4f": 95, "F 2p": 4, "the rest": 1}, "other_spins_edge_below_the_valence_band_top_eV": 0.11, "other_spins_edge_above_the_conduction_band_bottom_eV": 2.87, "top_and_bottom_have_opposite_spins": false}, "structure": {"cell": {"a": 9.234}, "sites": [["Fr", "8c", 0.25, 0.25, 0.25], ["Ag", "4a", 0, 0, 0], ["Yb", "4b", 0.5, 0.5, 0.5], ["F", "24e", 0.2676, 0, 0]], "relaxed_in": "r²SCAN", "starting_structure": "a guess, made by putting other elements into another crystal's structure, with its cell estimated from like compounds, by learned potentials and a fit to DFT's volumes"}, "ground_state": {"method": "r²SCAN", "program": "our DFT code", "energy_above_hull_meV_per_atom": null, "magnetic_order": "ferromagnetic", "kind_of_order_is_decided_in_this_method": false}, "notes_on_the_results": {"notes": ["The remaining notes are on the crystal's structure and ground state.", "The magnetic order is undecided, since the lowest states are too close to rank with confidence.", "An order of the f orbitals shifts atoms by up to 0.02 Å, which is averaged out in the structure that is given.", "The f electrons can settle in several states here, and a plain start needn't reach the lowest. So after a first relaxation and search of the magnetic orders, our DFT code searched for it, on coarse settings and with no symmetry imposed. The r²SCAN structure and order were then found again, starting from that search's orbitals, which may have less symmetry than the structure that is given. A lower state may still exist, as in a larger cell. The crystal isn't compared with competing phases, since their orbitals weren't searched in that way. The ground state wasn't run with spin–orbit coupling, since such a run can't be started from chosen orbitals here."]}, "run_times": {"this_property": ["Our DFT code, r²SCAN single point with density of states (20 atoms, 100 k-points, 486-point k-mesh for the density of states, spin-polarised): 4.7 min on 16 vCPUs (Intel Xeon)."]}}